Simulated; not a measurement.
{"material": "amorphous Ge₃₁As₁₄Se₅₅", "nominal_atomic_percent": {"As": 14.0, "Ge": 31.0, "Se": 55.0}, "how_its_cells_were_made": "A learned potential (a NEP) cooled 6 melts of about 100 atoms (starting temperature 1200 K) at 0.7 K/ps, under 0.3 GPa, and another, PET-MAD, annealed them. VASP, in r²SCAN+rVV10 without spin, then relaxed each glass's atoms and volume at 0 K. The melts were cooled under a load, which was chosen to bring six trial glasses near their measured densities. So fast a quench leaves more disorder than a real glass has, and the composition may really crystallise or unmix.", "cell": "Number 1 of 6. One cell's values scatter about the glass's.", "atoms_in_the_cell": {"As": 14, "Ge": 31, "Se": 55}, "structure": {"method": "A learned potential's quench, last relaxed in r²SCAN+rVV10 by our DFT code.", "cubic_cell_side_angstrom": 14.215, "positions_angstrom": {"As": [[4.24, 6.08, 8.85], [0.79, 5.71, 10.24], [13.84, 12.23, 14.15], [1.99, 9.54, 7.21], [7.25, 12.93, 11.93], [12.23, 3.1, 1.31], [5.14, 13.55, 10.8], [1.61, 10.2, 3.61], [3.31, 2.14, 2.33], [13.35, 0.43, 0.62], [11.14, 10.61, 3.2], [9.8, 11.59, 13.81], [0.45, 13.35, 6.06], [10.23, 8.11, 0.52]], "Ge": [[13.49, 2.35, 6.97], [2.65, 1.88, 9.91], [11.0, 11.94, 11.74], [9.12, 11.93, 3.61], [3.24, 7.44, 2.26], [8.08, 4.27, 11.96], [14.05, 8.75, 6.25], [11.86, 11.04, 0.85], [9.2, 3.85, 5.37], [6.14, 9.39, 10.04], [13.66, 3.63, 10.36], [3.68, 10.81, 0.85], [12.48, 3.85, 3.62], [8.57, 0.85, 5.28], [3.88, 13.32, 7.78], [8.86, 0.56, 11.62], [2.3, 13.71, 13.1], [6.89, 12.12, 6.31], [5.26, 7.71, 13.33], [0.87, 5.55, 7.79], [7.79, 11.39, 10.02], [0.92, 11.68, 7.8], [0.2, 4.15, 1.24], [5.81, 4.73, 1.73], [7.7, 6.15, 8.35], [9.74, 13.74, 0.72], [3.8, 8.29, 10.11], [6.72, 6.9, 4.16], [12.34, 5.72, 13.22], [2.82, 14.11, 1.36], [10.09, 5.55, 10.9]], "Se": [[7.12, 8.5, 12.08], [0.58, 1.8, 11.25], [10.96, 5.63, 0.88], [11.59, 7.29, 11.61], [7.21, 5.1, 6.12], [7.88, 5.68, 2.31], [6.68, 8.25, 7.9], [9.86, 10.24, 10.46], [10.01, 6.25, 8.59], [12.55, 1.85, 4.89], [4.11, 1.14, 12.05], [2.31, 12.74, 9.46], [5.55, 2.37, 1.47], [14.07, 8.55, 3.88], [4.57, 5.59, 3.59], [1.61, 9.02, 9.52], [9.17, 1.5, 13.79], [0.63, 14.08, 2.44], [10.15, 13.33, 5.27], [13.34, 11.53, 11.91], [12.36, 10.42, 6.58], [0.41, 5.84, 13.71], [2.14, 3.0, 0.41], [2.95, 4.67, 10.47], [4.88, 11.22, 7.18], [13.02, 11.06, 8.75], [12.48, 8.82, 0.3], [13.58, 0.21, 7.9], [1.4, 3.38, 6.94], [0.4, 4.94, 3.47], [2.7, 0.05, 5.93], [10.91, 14.05, 10.69], [5.56, 0.51, 8.73], [5.28, 8.89, 1.22], [10.91, 5.35, 4.77], [9.3, 2.21, 7.08], [11.57, 14.12, 2.19], [3.13, 8.02, 12.37], [6.59, 5.24, 10.24], [10.09, 8.48, 2.92], [1.57, 9.72, 1.24], [3.61, 11.62, 12.87], [12.14, 3.49, 8.52], [7.52, 10.52, 4.67], [3.53, 8.88, 4.23], [4.07, 12.38, 2.55], [8.15, 2.39, 10.36], [6.34, 0.01, 5.33], [8.6, 12.29, 7.95], [8.57, 2.47, 3.56], [4.98, 5.38, 13.82], [11.78, 3.73, 11.91], [13.15, 6.73, 7.12], [7.89, 13.38, 2.16], [2.84, 6.51, 6.92]]}}, "density": {"method": "The volume that VASP's r²SCAN+rVV10 gave after the learned potential's quench.", "known_error": "It was about 4% under the measured density in 32 chalcogenide glasses and films.", "g_per_cm3": 4.42}, "thermal_conductivity": {"method": "Calculated by the harmonic theory of Allen and Feldman, in r²SCAN+rVV10 without spin, by our plane-wave PAW DFT code. That relaxed the cell's atoms again at its volume, to 0.003 eV/Å, and found its force constants by perturbation theory, at 300 eV and Γ. They were interpolated to 4×4×4 wavevectors. The long-ranged forces of the Born charges are left out in this cell, and the levels there are smeared by 0.05 eV. A mode's diffusivity sums its couplings to the others by the heat flux, and we gave that sum's delta function a Gaussian's standard deviation of 0.42 meV, which is four spacings of the lower half of the modes. The modes have Bose–Einstein statistics, and the structure is frozen at every temperature. Anharmonicity, the long free paths of sound waves, any electrons' heat and a film's interfaces are left out.", "known_error": "It usually reads low, and it failed its check on changes. For about 35 chalcogenide glasses and films at room temperature, it gave a median of about 0.75 of the measured value, and 0.6 to 1.15 for eight in ten. Most bulk selenides read about 0.7, as did Ge₂Sb₂Te₅, the best-measured film, while one laboratory's films and two Te-rich glasses mostly read high. It followed the changes among bulk Ge–Ga–Se glasses, but among like tellurides it did worse than assuming none. Other temperatures are unchecked, and many such glasses soften or crystallise below 600 K.", "at_300_k_w_per_m_k": 0.166, "along_x_y_and_z_at_300_k_w_per_m_k": [0.141, 0.187, 0.17], "by_temperature_w_per_m_k": {"100 K": 0.148, "150 K": 0.158, "200 K": 0.162, "250 K": 0.165, "300 K": 0.166, "400 K": 0.167, "500 K": 0.168, "600 K": 0.168}, "notes_on_the_results": {"cautions": ["Its response to a field was very uneven, or off by over 10% by the program's estimate, so it was run again without the field."]}}, "run_times": ["r²SCAN+rVV10 relaxation, perturbation theory with a field and Allen–Feldman sums in our DFT code (100 atoms): 827 s on 16 vCPUs (AMD EPYC).", "r²SCAN+rVV10 relaxation, perturbation theory and Allen–Feldman sums in our DFT code (100 atoms): 901 s on 16 vCPUs (AMD EPYC)."]}